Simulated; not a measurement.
{"formula": "FeP4O11", "space_group": "P-1", "property": "surface energy and band edges", "of": {"face": "(1 0 0)", "termination": "O (out of PO), with O at 0.82 Å, 2 O at 0.92 Å, P2O at 1.32 Å, P (out of PO) at 1.51 Å and O at 1.72 Å beneath it as cut"}, "method": {"name": "r²SCAN+U (U = 2.5 eV on Fe) on a slab", "program": "dft"}, "notes": ["The cut isn't flat, but goes round some atoms.", "The cut breaks 4.3 Fe–O (2.12 to 2.26 Å) and 2.1 P–O (1.62 Å) bonds per nm², for the two new faces together.", "The slab is bare and stoichiometric. A learned potential (PET-OMat) chose its cut and starting positions, from which r²SCAN+U relaxed it, with its middle held.", "The remaining notes are on the crystal's structure and ground state.", "In our tests on oxides, the gap in r²SCAN with a U missed measured ones by 0.5 eV on average, and was about as often too wide as too narrow.", "r²SCAN+U can choose the wrong magnetic order, or give one to a crystal that really has none."], "caution": "Some of these results are doubtful; see the notes after them.", "values": {"surface_energy_J_per_m2": null, "ionisation_energy_eV": null, "electron_affinity_eV": null}, "structure": {"cell": {"a": 9.208, "b": 9.269, "c": 10.697, "alpha": 108.88, "beta": 107.73, "gamma": 91.01}, "sites": [["Fe", "2i", 0.2272, 0.2689, 0.0017], ["Fe", "2i", 0.2561, 0.7814, 0.5197], ["P", "2i", 0.09, 0.4466, 0.2527], ["P", "2i", 0.098, 0.2272, 0.4099], ["P", "2i", 0.0976, 0.904, 0.2595], ["P", "2i", 0.2369, 0.5759, 0.8855], ["P", "2i", 0.2641, 0.9126, 0.0569], ["P", "2i", 0.4148, 0.1122, 0.7866], ["P", "2i", 0.4313, 0.25, 0.5727], ["P", "2i", 0.4404, 0.5874, 0.7238], ["O", "2i", 0.0304, 0.7621, 0.5367], ["O", "2i", 0.0543, 0.1888, 0.8026], ["O", "2i", 0.0807, 0.3336, 0.1146], ["O", "2i", 0.0853, 0.0851, 0.2765], ["O", "2i", 0.0873, 0.5315, 0.7535], ["O", "2i", 0.1396, 0.3661, 0.3707], ["O", "2i", 0.1818, 0.8566, 0.1426], ["O", "2i", 0.1864, 0.5963, 0.3162], ["O", "2i", 0.1985, 0.0301, 0.0016], ["O", "2i", 0.2078, 0.9095, 0.3948], ["O", "2i", 0.2376, 0.512, 0.9936], ["O", "2i", 0.2497, 0.2282, 0.5309], ["O", "2i", 0.2642, 0.7587, 0.9358], ["O", "2i", 0.2933, 0.9855, 0.6917], ["O", "2i", 0.3149, 0.64, 0.6314], ["O", "2i", 0.3669, 0.5258, 0.8207], ["O", "2i", 0.3907, 0.2357, 0.9045], ["O", "2i", 0.412, 0.3155, 0.1913], ["O", "2i", 0.4358, 0.9638, 0.1511], ["O", "2i", 0.4789, 0.4272, 0.6311], ["O", "2i", 0.4846, 0.1964, 0.7014], ["O", "2i", 0.4941, 0.1761, 0.461]], "relaxed_in": "r²SCAN+U (U = 2.5 eV on Fe)", "starting_structure": "a measured one from the Crystallography Open Database", "slab": {"atoms": 192, "thickness_A": 26.1, "surface_cell": {"a": 9.27, "b": 10.7, "gamma": 108.9}}}, "ground_state": {"method": "r²SCAN+U", "program": "dft", "energy_above_hull_meV_per_atom": 0, "magnetic_order": "ferrimagnetic", "kind_of_order_is_decided_in_this_method": false}, "notes_on_the_results": {"notes": ["More than 3.5 Å below the face, neighbouring atoms move 0.5 Å against each other as the slab relaxes, so it may no longer be a piece of this crystal. So its figures are unreliable, and none is given as a value.", "In the slab's middle, the orbitals that have a U started from the crystal's own filling. Near its faces they went on from a thinner slab's, which had started from that too. The free atoms were slightly shaken. Some or all of the outer Fe ions ended in another filling than the crystal's. The outer ions' other fillings weren't searched, and one may lie lower.", "The remaining notes are on the crystal's structure and ground state.", "The magnetic order is undecided, since the lowest states are too close to rank with confidence. Its opposed Fe moments are equal, as in an antiferromagnet, and it counts as ferrimagnetic only because no symmetry relates their sites."], "on_the_method": {"known_error": "None applies, since it gives no value."}}, "run_times": {"this_property": ["The learned potential PET-OMat, first guess at the structure, which DFT may not use (64 atoms): 30 s on 4 vCPUs (AMD EPYC).", "The learned potential PET-OMat, screening and relaxations of candidate slabs, 6 runs: from 8 s (at most 96 atoms) to 37 min (at most 200 atoms, 15 faces) on 16 vCPUs (AMD EPYC), summing to 49 min.", "r²SCAN+U relaxation in a fixed cell, 12 runs (spin-polarised): from 2.6 min (64 atoms, 18 k-points, 8 steps) to 46 min (128 atoms, 16 k-points, cell with vacuum, 15 steps) on 16 vCPUs (AMD EPYC), summing to 3.3 h.", "r²SCAN+U relaxation in a fixed cell (128 atoms, 16 k-points, spin-polarised, cell with vacuum, 7 steps): 13 min on 32 vCPUs (AMD EPYC).", "r²SCAN+U single point, 13 runs (spin-polarised): from 30 s (64 atoms, 18 k-points) to 32 min (128 atoms, 36 k-points, cell with vacuum) on 16 vCPUs (AMD EPYC), summing to 1.7 h.", "r²SCAN+U single point with band energies, 4 runs (spin-polarised): from 22 s (64 atoms, 8 k-points, bands at 1 k-point) to 13 min (192 atoms, 6 k-points, bands at 14 k-points, cell with vacuum) on 16 vCPUs (AMD EPYC), summing to 24 min.", "r²SCAN+U relaxation in a fixed cell, with its SCF unconverged, 2 runs (128 atoms, 4 k-points, spin-polarised, cell with vacuum): 21 to 37 min each on 16 vCPUs (AMD EPYC).", "r²SCAN+U relaxation in a fixed cell, with its SCF unconverged (128 atoms, 4 k-points, spin-polarised, cell with vacuum): 9.0 h on 32 vCPUs (AMD EPYC).", "HSE06 single point (64 atoms, 8 k-points, spin-polarised): 2.3 min on 32 vCPUs (AMD EPYC).", "Together these used 411 vCPU-hours.", "These runs were for 6 cuts of its faces together."]}}